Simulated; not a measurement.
{"formula": "InAs", "space_group": "F-43m", "property": "the elastic constants, and the bulk, shear and Young's moduli", "method": {"name": "small strains, starting from the crystal as relaxed in optB88-vdW", "program": "VASP 6.6.1", "run_in": "optB88-vdW", "as_run": ["VASP strained the relaxed crystal, in optB88-vdW."], "in_general": "The cell is strained slightly along each independent direction, its atoms are relaxed, and the elastic constants are read from the stresses, in the ground state's own method and magnetic order. The moduli are Hill's means for a dense polycrystal at 0 K. They say how a perfect crystal gives at first, and nothing of when it yields or breaks. Our DFT code, VASP or ABINIT gives the forces and stresses, and our own scripts fit the constants to them. Outside our DFT code they also relax the atoms, and they correct VASP's stress for its cutoff."}, "notes": ["VASP strained the relaxed crystal, in optB88-vdW."], "values": {"bulk_modulus_in_GPa": 50, "shear_modulus_in_GPa": 25, "Young's_modulus_in_GPa": 63}, "structure": {"cell": {"a": 6.168}, "sites": [["In", "4a", 0, 0, 0], ["As", "4c", 0.25, 0.25, 0.25]], "relaxed_in": "optB88-vdW", "starting_structure": "a measured one from the Crystallography Open Database"}, "notes_on_the_results": {"notes": ["Elastic constants in GPa (atoms relaxed under strains of about 2%): C₁₁ = 70.9, C₁₂ = 39.0, C₄₄ = 33.1.", "A polycrystal, by Hill's mean: bulk modulus 49.7 GPa, shear modulus 24.7 GPa, Young's modulus 63.5 GPa, Poisson's ratio 0.29."]}, "run_times": {"this_calculation": ["The learned potential PET-OMat, finite-difference Hessian to precondition DFT's relaxation, 2 runs (2 atoms): 8 s each on 4 vCPUs (AMD EPYC).", "VASP, optB88-vdW relaxation in a fixed cell for the elastic constants, 2 runs (2 atoms, 19×19×19 k-mesh, 2 steps): 4.1 to 4.5 min each on 16 vCPUs (Intel Xeon).", "Together these used 2.3 vCPU-hours."]}}